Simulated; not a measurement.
{"formula": "GdPt4In", "space_group": "F-43m", "property": "magnetic moments under pressure", "method": {"name": "r²SCAN, from cells of slightly less and more volume with the shape and atoms relaxed, at 0 K", "program": "dft", "known_error": "In our tests of r²SCAN on three strongly magnetic metals, the net moment's fall with pressure was within 12% of the measured one in two of them, but three times too small in YFe₂, and in 29 crystals whose d ln m/d ln V was 1 or more, another meta-GGA found no magnetic order in half, and typically differed by a factor of two in the rest."}, "notes": ["The values leave out spin–orbit coupling.", "The remaining notes are on the crystal's structure and ground state.", "r²SCAN can choose the wrong magnetic order in a metal."], "caution": "Some of these results are doubtful; see the notes after them.", "values": {"log_moment_slope_with_log_volume": 0.04, "hydrostatic_bulk_modulus_GPa": 176}, "structure": {"cell": {"a": 7.606}, "sites": [["Gd", "4a", 0, 0, 0], ["Pt", "16e", 0.6245, 0.6245, 0.6245], ["In", "4c", 0.25, 0.25, 0.25]], "relaxed_in": "r²SCAN", "starting_structure": "a calculated one from the Materials Project"}, "ground_state": {"method": "r²SCAN", "program": "dft", "energy_above_hull_meV_per_atom": 9, "magnetic_order": "ferromagnetic", "kind_of_order_is_decided_in_this_method": false}, "notes_on_the_results": {"notes": ["With 2% less and more volume (steps of 0.02 in ln V), and the shape and atoms relaxed, in the same magnetic order, the pressure changes by +3.71 and −3.35 GPa, which is a bulk modulus of 176 GPa.", "The integral of the spin density's size, which is 1.21 μB per atom, changes by −0.07% when squeezed and by +0.07% when stretched, so d ln m/d ln V is 0.04. The net moment changes by −0.001 and 0.000 μB per formula unit.", "A small strain leads to a lower energy, so the structure may be unstable, and these results are for it with its symmetry kept.", "The remaining notes are on the crystal's structure and ground state.", "The magnetic order is undecided, since the lowest states are too close to rank with confidence."]}, "run_times": {"this_property": ["r²SCAN relaxation in a fixed cell, 3 runs (6 atoms, 9×9×9 k-mesh, spin-polarised): from 6 s (1 step) to 18 s (2 steps) on 16 vCPUs, summing to 35 s."]}}